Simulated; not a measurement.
{"formula": "LaSeS", "space_group": "P2_1/c", "property": "relaxed structure and formation energy", "method": {"name": "r²SCAN", "program": "our DFT code", "known_error": "On compounds other than oxides and halides in our tests, it missed measured formation enthalpies by 0.06 eV per atom and volumes by 1.6% on average. Its competing phases and elements may have used any of our builds. Put on one zero, their energies agreed within 0.13 meV per atom in nine of ten, but about one magnetic run in fifty ended in another state."}, "notes": ["A learned potential took the relaxation's first steps, and DFT finished it. No distortion of lower symmetry was looked for, except any that an order of spins or orbitals brings, so the crystal may be unstable against one.", "The hull is built from a list of measured and predicted phases of these elements, in the same method. Most of those were relaxed by a learned potential and then loosely by DFT, which in a few left the potential's cell as it was.", "The formation energy is relative to double hcp La, trigonal Se and orthorhombic S₈.", "Our list of phases has no other structure of this formula, so none was compared.", "The relaxed crystal is itself among the listed phases, one from the Materials Project."], "caution": "Some of these results are doubtful; see the notes after them.", "structure": {"cell": {"a": 8.403, "b": 4.189, "c": 8.397, "beta": 90.19}, "sites": [["La", "4e", 0.2142, 0.2162, 0.3724], ["Se", "4e", 0.4976, 0.6779, 0.3829], ["S", "4e", 0.1336, 0.7389, 0.126]], "relaxed_in": "r²SCAN", "before_relaxation": {"source": "a calculated one from the Materials Project", "space_group": "P2_1/c", "cell": {"a": 8.4, "b": 4.183, "c": 8.395, "beta": 90.25}, "sites": [["La", "4e", 0.2143, 0.2162, 0.3726], ["Se", "4e", 0.4976, 0.6784, 0.3827], ["S", "4e", 0.1336, 0.7396, 0.1258]]}}, "values": {"formation_energy_eV_per_atom": -2.1, "energy_above_hull_meV_per_atom": 0, "cohesive_energy_eV_per_atom": 5.24, "band_gap_eV": 0.11, "gap_is_direct": false, "least_direct_gap_eV": 1.21, "density_g_per_cm3": 5.62, "volume_Å3_per_atom": 24.63, "magnetic_order": "none", "dimensions_of_bonding": 3, "is_polar": false, "nearest_neighbours_Å": {"Se–Se": 2.47, "La–S": 2.92}, "neighbours": {"La": "5 S at 2.92 to 3.20 Å and 4 Se at 3.07 to 3.28 Å", "Se": "1 Se at 2.47 Å and 4 La at 3.07 to 3.28 Å", "S": "5 La at 2.92 to 3.20 Å"}, "lowest_mixture_of_other_formulas": [{"formula": "LaS2", "space_group": "Pnma", "share_of_atoms": 0.5, "formation_energy_eV_per_atom": -2.15, "structure_is_from": "the Materials Project"}, {"formula": "LaSe2", "space_group": "P2_1/c", "share_of_atoms": 0.5, "formation_energy_eV_per_atom": -2.02, "structure_is_from": "the Materials Project"}], "energy_above_that_mixture_meV_per_atom": -15}, "repeats": [{"of": "relaxation and ground state", "report": ["VASP relaxed LaSeS again in r²SCAN, from our DFT code's structure but with its own starting spins, with VASP's own PAW files and energies of the elements. Our DFT code's values are in brackets.", "It has space group P2_1/c, with a = 8.402 Å (8.403 Å), b = 4.187 Å (4.189 Å), c = 8.392 Å (8.397 Å), β = 90.19° (90.19°), and no atom shifted by more than 0.003 Å within the cell.", "Formation energy: −2.104 eV per atom (−2.100).", "Volume: 24.60 Å³ per atom (24.63).", "Gap: 0.11 eV (0.11)."], "run_times": {"this_calculation": ["The learned potential PET-OMat, finite-difference Hessian to precondition DFT's relaxation (12 atoms): 11 s on 4 vCPUs (AMD EPYC)."]}}], "notes_on_the_results": {"notes": ["With a gap as narrow as this crystal's, r²SCAN can put the wrong valley lowest, as it does in Ge.", "Through its 4 Se and 5 S, La shares faces with 4 La, edges with 8 La, and corners with 4 La.", "No moments survive from a start with parallel spins.", "The band gap is indirect, from the zone-boundary point k = (0.5, 0.5, −0.5) to Γ. The least direct gap lies at Γ. Here k is in the reciprocal axes of the conventional cell.", "In r²SCAN, a gap as narrow as this crystal's is often half the real one, or less."]}, "run_times": {"relaxation_and_ground_state": ["The learned potential PET-MAD, first guess at the structure, which DFT may not use (12 atoms): 9 s on 4 vCPUs (AMD EPYC).", "Our DFT code, r²SCAN single point, 4 runs (12 atoms): from 8 s (48 k-points, light settings) to 23 s (150 k-points) on 4 vCPUs (AMD EPYC), summing to 66 s.", "Our DFT code, r²SCAN single point (12 atoms, 192 k-points): 10 s on 16 vCPUs (AMD EPYC).", "Our DFT code, r²SCAN relaxation (12 atoms, 72 k-points, 7 steps): 12 s on 16 vCPUs (AMD EPYC).", "Our DFT code, r²SCAN single point with band energies (12 atoms, 72 k-points, bands at 139 k-points): 16 s on 16 vCPUs (AMD EPYC).", "Our DFT code, r²SCAN single point with band energies, 5 runs (12 atoms, 72 k-points): from 13 s (bands at 7 k-points) to 18 s (bands at 20 k-points) on 4 vCPUs (AMD EPYC), summing to 75 s.", "Together these used 20 vCPU-minutes."]}}